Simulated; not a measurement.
{"formula": "Bi3Te4O10Cl5", "space_group": "C2/m", "property": "Bader charges", "method": {"name": "r²SCAN+rVV10, with Bader's analysis of the density", "program": "our DFT code", "known_error": "In our tests on over 100 crystals, our DFT code's and VASP's mean charges of an element differed by 0.01 e in the median, and by about 0.3 e at most, in perchlorates, where our DFT code's match a calculation with all the electrons."}, "notes": ["Sites are numbered by element in the order of the structure's list, and are given only where an element's atoms differ by 0.05 e or more.", "A Bader charge is not an oxidation state: in a salt it's usually smaller, and in an alloy it also counts how the atoms share the space.", "Our own script averages the atoms' charges, and gives any maximum of the density on a bond between two like atoms of a non-metal or metalloid to those atoms.", "The values leave out spin–orbit coupling.", "The remaining notes are on the crystal's structure and ground state.", "Without spin–orbit coupling, the gap in r²SCAN+rVV10 of a compound of Pb, Bi or Po can be far wider than the real one, as it is in PbTe and Bi₂Te₃.", "With spin–orbit coupling a gap in r²SCAN+rVV10 is usually too narrow, so it needn't be nearer the real one than the gap without."], "values": {"mean_charges_e": {"Bi": 2.02, "Te": 2.41, "Cl": -0.69, "O": -1.22}, "charges_of_unlike_sites_e": {"Cl1": -0.71, "Cl2": -0.71, "Cl3": -0.66}, "mean_basin_volumes_Å3": {"Bi": 18.3, "Te": 17.8, "Cl": 28.3, "O": 13.8}}, "structure": {"cell": {"a": 15.31, "b": 4.046, "c": 13.225, "beta": 97.77}, "sites": [["Bi", "2a", 0, 0, 0], ["Bi", "4i", 0.2152, 0, 0.8071], ["Te", "4i", 0.1613, 0, 0.5046], ["Te", "4i", 0.4753, 0, 0.2307], ["Cl", "2d", 0, 0.5, 0.5], ["Cl", "4i", 0.1569, 0, 0.2748], ["Cl", "4i", 0.176, 0, 0.0248], ["O", "4i", 0.0569, 0, 0.8021], ["O", "4i", 0.1644, 0, 0.6435], ["O", "4i", 0.2922, 0, 0.5001], ["O", "4i", 0.3492, 0, 0.1994], ["O", "4i", 0.49, 0, 0.8996]], "relaxed_in": "r²SCAN+rVV10", "starting_structure": "a measured one from the Crystallography Open Database"}, "ground_state": {"method": "r²SCAN+rVV10", "program": "our DFT code", "energy_above_hull_meV_per_atom": 10, "magnetic_order": "none"}, "run_times": {"this_property": ["Our DFT code, r²SCAN+rVV10 single point with Bader charges (22 atoms, 108 k-points): 21 s on 16 vCPUs (AMD EPYC)."]}}